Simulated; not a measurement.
{"formula": "HfTiO4", "space_group": "P1", "property": "band gap under pressure", "method": {"name": "r²SCAN, from cells of slightly less and more volume with the shape and atoms relaxed, at 0 K", "program": "dft", "known_error": "In our tests of r²SCAN on nine mostly stiff crystals without moments, the gap's dE/d ln V was on average 1.0 eV from the measured one and its dE/dP 7 meV per GPa, though a soft crystal's error per GPa can be many times that."}, "notes": ["The slopes leave out spin–orbit coupling, which can change them.", "The remaining notes are on the crystal's structure and ground state.", "In a wide-gap oxide of Ti, V, Nb, Ta, Mo or W, the gap in r²SCAN is typically 0 to 15% below the measured edge of absorption, by our tests."], "caution": "Some of these results are doubtful; see the notes after them.", "structure": {"cell": {"a": 4.753, "b": 5.609, "c": 10.083, "alpha": 90.34, "beta": 91.18, "gamma": 90.11}, "sites": [["Hf", "1a", 0, 0, 0], ["Hf", "1a", 0.004, 0.0089, 0.4955], ["Hf", "1a", 0.0099, 0.3785, 0.7545], ["Hf", "1a", 0.5113, 0.5134, 0.4921], ["Ti", "1a", 0.0044, 0.3795, 0.2435], ["Ti", "1a", 0.5012, 0.8626, 0.7501], ["Ti", "1a", 0.5002, 0.8772, 0.2459], ["Ti", "1a", 0.5044, 0.515, 1.0023], ["O", "1a", 0.2124, 0.3056, 0.4047], ["O", "1a", 0.2282, 0.075, 0.1707], ["O", "1a", 0.2414, 0.2994, 0.9241], ["O", "1a", 0.2514, 0.0775, 0.6676], ["O", "1a", 0.2629, 0.5744, 0.1598], ["O", "1a", 0.2825, 0.5877, 0.659], ["O", "1a", 0.2755, 0.7895, 0.9046], ["O", "1a", 0.297, 0.8061, 0.4044], ["O", "1a", 0.7012, 0.8023, 0.0878], ["O", "1a", 0.7207, 0.5807, 0.8464], ["O", "1a", 0.7338, 0.7962, 0.5942], ["O", "1a", 0.7528, 0.5846, 0.327], ["O", "1a", 0.7567, 0.082, 0.3271], ["O", "1a", 0.77, 0.0725, 0.8292], ["O", "1a", 0.7727, 0.3116, 0.0832], ["O", "1a", 0.7896, 0.2965, 0.5833]], "relaxed_in": "r²SCAN", "starting_structure": "a calculated one from the Materials Project"}, "values": {"gap_slope_with_pressure_meV_per_GPa": null, "gap_slope_with_log_volume_eV": null, "least_direct_gap_slope_with_log_volume_eV": null, "hydrostatic_bulk_modulus_GPa": 175}, "measured": ["Measured on HfTiO4 (columbite-type (alpha-PbO2), disordered cations, Pbcn): bulk modulus 147 GPa (ceramic, 300 K, high-pressure x-ray diffraction)."], "ground_state": {"method": "r²SCAN", "program": "dft", "energy_above_hull_meV_per_atom": 29, "band_gap_eV": 3.4, "band_gap_with_spin_orbit_eV": 3.4, "magnetic_order": "none"}, "notes_on_the_results": {"notes": ["With 2% less and more volume (steps of 0.02 in ln V), and the shape and atoms relaxed, the pressure changes by +3.34 and −3.65 GPa, which is a bulk modulus of 175 GPa. Each 1% of volume changes a by 0.05%, b by 0.60% and c by 0.34%, and the angles too.", "The r²SCAN gap changes by +7 meV when squeezed and by −58 meV when stretched. Those make no single slope. The squeezed side alone gives a dE/d ln V of −0.33 eV and the stretched side −2.92, and neither counts as a result.", "The least direct gap changes by +4 meV when squeezed and by −61 meV when stretched. Those make no single slope. The squeezed side alone gives a dE/d ln V of −0.22 eV and the stretched side −3.05, and neither counts as a result."]}, "run_times": {"this_property": ["r²SCAN relaxation in a fixed cell, 11 runs (24 atoms, 144 k-points): from 75 s (3 steps) to 3.5 min (6 steps) on 16 vCPUs (AMD EPYC), summing to 23 min.", "r²SCAN single point with band energies, 3 runs (24 atoms): from 19 s (40 k-points, bands at 60 k-points) to 22 s (32 k-points, bands at 60 k-points) on 16 vCPUs (AMD EPYC), summing to 62 s.", "Together these used 6.4 vCPU-hours."]}}